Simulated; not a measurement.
{"formula": "Na3Tm2SbTe6", "space_group": "C2/m", "property": "refractive index and optical absorption", "method": {"name": "r²SCAN+rVV10 by independent particles, moved to HSE06's gap, without excitons, local fields, phonons or spin–orbit coupling", "program": "our DFT code", "known_error": "We have no test with 4f electrons held in the core, and in our tests on 54 other crystals with direct gaps over 1.2 eV, it missed the refractive index measured below the gap by 3% on average."}, "notes": ["If p, d or f levels of Sb and Te form a band edge, spin–orbit coupling mixes them, which can shrink the spread between polarisations. The 4f electrons of Tm are held in the core, so every transition from or to them is missing, and the real crystal can absorb light below these onsets.", "The onsets share the error of HSE06's gap. In our tests on six semiconductors with 4f electrons in the core, HSE06's gap was narrower than the measured one, mostly an edge of absorption, by 0.35 eV on average and by up to 0.6.", "Coordinates of k are in the reciprocal axes of the conventional cell.", "The remaining notes are on the crystal's structure and ground state.", "Tm is calculated as trivalent, with its 4f electrons held in the core, so their moment and levels are left out. Its PAW file is pslibrary's, regenerated with an added f projector that was set by agreement with VASP.", "Tm's empty 4f level may really lie below the conduction band, and narrow the gap.", "The gap in r²SCAN+rVV10 is usually too narrow, unless a real 4f level lies inside it.", "With spin–orbit coupling a gap in r²SCAN+rVV10 is usually too narrow, so it needn't be nearer the real one than the gap without.", "The ground state's values with spin–orbit coupling are our DFT code's without it, plus the changes that VASP finds in r²SCAN, since our DFT code can't add it with our PAW files that hold 4f electrons in the core."], "caution": "Some of these results are doubtful; see the notes after them.", "values": {"refractive_index_at_long_wavelengths": 2.95, "electronic_permittivity": 8.7, "refractive_index_at_589_nm": 3.54, "refractive_index_at_589_nm_by_polarisation": {"perpendicular to the ab plane": 3.16, "along b": 3.7, "along a": 3.72}, "birefringence_at_long_wavelengths": 0.267, "birefringence_at_589_nm": 0.559, "abbe_number": null, "onset_of_direct_absorption_at_1_per_μm_eV": 2.43, "onset_above_band_gap_eV": 0.11, "onset_of_direct_absorption_at_10_per_μm_eV": 2.5, "direct_absorption_at_589_nm_per_μm": 0, "efficiency_of_an_ideal_solar_cell_0.5_μm_thick_by_direct_absorption_percent": 13.1}, "structure": {"cell": {"a": 7.567, "b": 13.105, "c": 7.825, "beta": 108.79}, "sites": [["Na", "2a", 0, 0, 0], ["Na", "4g", 0, 0.3373, 0], ["Tm", "4h", 0, 0.1672, 0.5], ["Sb", "2d", 0, 0.5, 0.5], ["Te", "4i", 0.2417, 0, 0.7304], ["Te", "8j", 0.2448, 0.3327, 0.7322]], "relaxed_in": "r²SCAN+rVV10", "starting_structure": "a calculated one from the Alexandria database"}, "ground_state": {"method": "r²SCAN+rVV10", "program": "our DFT code", "energy_above_hull_meV_per_atom": 3, "magnetic_order_without_4f_moments": "none"}, "notes_on_the_results": {"notes": ["Every transition is moved up by 0.30 eV, which makes the least direct gap 2.43 eV, as in HSE06. The band gap in HSE06 is 2.33 eV, and without phonons nothing is absorbed between the two.", "The transition across r²SCAN+rVV10's least direct gap, at a point near k = (0.23, 0, 0.33), is allowed: its Kane energy 2|p|²/m is 2.45 eV, as a mean over polarisations.", "Some polarisation reaches 1 per μm at 2.43 eV, and at 2.61 eV all of them do, a spread of 0.18 eV. The first polarisation lies at 8° from a and the last nearly perpendicular to the ab plane, 87° apart.", "Up to 9 eV, the mean ε₂, smoothed by 0.1 eV, has peaks of 13 at 2.9 eV and 18 at 3.6 eV.", "The mean index rises by 0.9564 from 656 to 486 nm, for an Abbe number of 2.7, which doesn't count, since the crystal absorbs at or near those wavelengths.", "Sunlight (AM1.5G) offers 8.6 mA/cm² above the band gap of 2.33 eV, of which a film 500 nm thick on a mirror, with no reflection at its front, absorbs 7.0 by direct transitions. With only the radiative loss of a perfect absorber with that gap, a film's efficiency would be 13.1%.", "Spin–orbit coupling, which is left out, narrows the least direct gap by an estimated 0.17 eV, and may move the onsets by as much.", "The remaining notes are on the crystal's structure and ground state.", "The ground state's band edges weren't searched for again with spin–orbit coupling, so its gap with that may be too wide."]}, "run_times": {"this_property": ["Our DFT code, HSE06 single point with band energies (12 atoms, 3×3×3 k-mesh, bands at 11 k-points): 2.7 min on 16 vCPUs (AMD EPYC).", "Our DFT code, r²SCAN+rVV10 single point with independent-particle optics (12 atoms, 60 k-points, 155 bands, k·p interpolation between the k-points): 55 s on 4 vCPUs (AMD EPYC).", "Our DFT code, r²SCAN+rVV10 single point with independent-particle optics (12 atoms, 60 k-points, 1 k-point for the optics, 34 empty bands): 23 s on 4 vCPUs (AMD EPYC).", "Together these used 48 vCPU-minutes."]}}